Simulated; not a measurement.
{"formula": "Bi12TiO20", "space_group": "I23", "property": "relaxed structure and ground state", "method": {"name": "SCAN", "program": "VASP 6.6.1", "in_general": "The crystal is relaxed with density functional theory in VASP, a plane-wave PAW code, using SCAN, a meta-GGA functional, with spin. DFT starts from a learned potential's guess (PET-MAD or PET-OMat) where that lies near the starting structure, and from the starting structure too where the guess goes far. A few collinear magnetic orders are tried wherever a moment survives, and the relaxation keeps the starting symmetry unless such an order lowers it. All this is at 0 K, for perfectly ordered crystals, without zero-point energy, spin–orbit coupling, a Hubbard U or long-range dispersion forces. VASP gives the energies, forces and stresses, and our own optimiser moves the atoms and the cell, with the stress corrected for the finite cutoff.", "caveats": ["Spin–orbit coupling, which is left out, may narrow this gap. In our tests on 266 insulators with bismuth, pooled over methods from PBE and r²SCAN to hybrids and G₀W₀, it took 0.45 eV off the gap in the median, and up to 1.7."]}, "structure": {"cell": {"a": 10.177}, "sites": [["Bi", "24f", 0.015, 0.1751, 0.3194], ["Ti", "2a", 0, 0, 0], ["O", "8c", 0.1923, 0.1923, 0.1923], ["O", "8c", 0.3966, 0.3966, 0.3966], ["O", "24f", 0.0119, 0.3667, 0.7479]], "relaxed_in": "SCAN", "starting_structure": "a calculated one from the Materials Project", "before_relaxation": {"space_group": "I23", "cell": {"a": 10.18}, "sites": [["Bi", "24f", 0.0148, 0.1766, 0.3195], ["Ti", "2a", 0, 0, 0], ["O", "8c", 0.1941, 0.1941, 0.1941], ["O", "8c", 0.3961, 0.3961, 0.3961], ["O", "24f", 0.0114, 0.3679, 0.7515]]}}, "values": {"volume_Å3_per_atom": 15.97, "density_g_per_cm3": 9.06, "formation_energy_eV_per_atom": -1.35, "band_gap_eV": 2.58, "least_direct_gap_eV": 3.01, "magnetic_order": "none"}, "notes_on_the_results": {"notes": ["Relaxed Bi₁₂TiO₂₀: space group I23, 33 atoms in the primitive cell, 15.97 Å³ per atom, 9.06 g/cm³", "Neighbours: Bi has 5 O (3 at 2.08 to 2.23 and 2 at 2.58 to 2.61 Å) [1 more O at 3.11 Å]. Ti has 4 O at 1.82 Å [TiO₄ tetrahedron]. O1 has 3 Bi at 2.23 Å. O2 has 1 Ti at 1.82 Å and 3 Bi at 2.61 Å. O3 has 3 Bi (1 at 2.08, 1 at 2.22 and 1 at 2.58 Å, the nearest two 120° apart). The shortest Bi–Bi distance is 3.58 Å and Bi–Ti 3.71 Å.", "Formation energy: −1.350 eV per atom, from rhombohedral Bi (space group R-3m), ω-Ti (space group P6/mmm, ferrimagnetic in SCAN, unlike the real metal; SCAN puts this form 27 meV per atom lower than hcp Ti) and O₂ molecules.", "Magnetism: no moments survive from a start with parallel spins.", "Band gap (SCAN): 2.58 eV, indirect, from Γ to H. The least direct gap is 3.01 eV, at a point near k = (0.6, 0, 0). Spin–orbit coupling, which is left out, may narrow this gap. In our tests on 266 insulators with bismuth, pooled over methods from PBE and r²SCAN to hybrids and G₀W₀, it took 0.45 eV off the gap in the median, and up to 1.7. Here k is in the reciprocal axes of the conventional cell."]}, "run_times": {"this_calculation": ["The learned potential PET-MAD, first guess at the structure, which DFT may not use (33 atoms): 13 s on 4 vCPUs (AMD EPYC).", "VASP, SCAN single point (33 atoms, 2×2×2 k-mesh, spin-polarised, light settings): 9.6 min on 4 vCPUs (Intel Xeon).", "The learned potential PET-OMat, finite-difference Hessian to precondition DFT's relaxation, 2 runs (33 atoms): 5 to 10 s each on 4 vCPUs.", "VASP, SCAN relaxation, 2 runs (33 atoms): 12 min (4×4×4 k-mesh, 3 steps) and 19 min (2×2×2 k-mesh, 9 steps) on 16 vCPUs.", "VASP, SCAN single point with band energies (33 atoms, 3×3×3 k-mesh, bands at 62 k-points): 29 min on 16 vCPUs (AMD EPYC).", "Together these used 17 vCPU-hours."]}}